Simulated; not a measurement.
{"formula": "Sr2RhH5", "space_group": "I4mm", "property": "Bader charges", "method": {"name": "r²SCAN, with Bader's analysis of the density", "program": "our DFT code", "known_error": "In our tests on over 100 crystals, our DFT code's and VASP's mean charges of an element differed by 0.01 e in the median, and by about 0.3 e at most, in perchlorates, where our DFT code's match a calculation with all the electrons."}, "notes": ["Sites are numbered by element in the order of the structure's list, and are given only where an element's atoms differ by 0.05 e or more.", "A Bader charge is not an oxidation state: in a salt it's usually smaller, and in an alloy it also counts how the atoms share the space.", "Our own script averages the atoms' charges, and gives any maximum of the density on a bond between two like atoms of a non-metal or metalloid to those atoms."], "values": {"mean_charges_e": {"Sr": 1.47, "Rh": -0.52, "H": -0.49}, "charges_of_unlike_sites_e": {"H1": -0.55, "H2": -0.47}, "mean_basin_volumes_Å3": {"Sr": 19.4, "Rh": 24.0, "H": 9.5}}, "structure": {"cell": {"a": 5.332, "c": 7.748}, "sites": [["Sr", "4b", 0, 0.5, 0], ["Rh", "2a", 0, 0, 0.2418], ["H", "2a", 0, 0, 0.0095], ["H", "8c", 0.2216, 0.2216, 0.2552]], "relaxed_in": "r²SCAN", "starting_structure": "a calculated one from the Materials Project"}, "ground_state": {"method": "r²SCAN", "program": "our DFT code", "energy_above_hull_meV_per_atom": 0, "magnetic_order": "none"}, "notes_on_the_results": {"notes": ["The remaining notes are on the crystal's structure and ground state.", "At its size, the gap in r²SCAN is typically 20 to 40% too narrow, by our tests, and can be under half the real one."]}, "run_times": {"this_property": ["Our DFT code, r²SCAN single point with Bader charges (8 atoms, 7×7×7 k-mesh): 11 s on 4 vCPUs (Intel Xeon)."]}}